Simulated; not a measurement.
{"formula": "Rb4Nb2Si8O23", "space_group": "P-1", "property": "elastic stiffness", "method": {"name": "r²SCAN, from the stresses under strains of about 1% with the atoms relaxed, at 0 K", "program": "dft", "known_error": "In our tests of r²SCAN on semiconductors and insulators without moments, the bulk modulus was typically 6% from the measured one (167 crystals), and the shear modulus 4%, mostly too high (57)."}, "notes": ["The constants are the independent ones, in Voigt's notation, with x along a and y in the plane of a and b.", "The first three moduli are a polycrystal's, as Hill's means of Reuss's and Voigt's bounds, and they give the sound speeds and the Debye temperature. The hydrostatic bulk modulus is a single crystal's, in the limit of zero pressure. The minimum conductivity is Cahill's estimate of what vibrations alone would carry in the same solid fully disordered, at high temperature, and isn't the crystal's.", "An elastically stable crystal can still have unstable vibrations.", "The remaining notes are on the crystal's structure and ground state.", "In a wide-gap oxide of Ti, V, Nb, Ta, Mo or W, the gap in r²SCAN is typically 0 to 15% below the measured edge of absorption, by our tests."], "structure": {"cell": {"a": 6.919, "b": 7.794, "c": 11.037, "alpha": 76.36, "beta": 89.03, "gamma": 71.54}, "sites": [["Rb", "2i", 0.291, 0.2792, 0.4934], ["Rb", "2i", 0.3147, 0.2225, 0.1475], ["Nb", "2i", 0.2152, 0.7559, 0.6808], ["Si", "2i", 0.0534, 0.3635, 0.7854], ["Si", "2i", 0.1562, 0.7969, 0.9971], ["Si", "2i", 0.1667, 0.8323, 0.368], ["Si", "2i", 0.4995, 0.302, 0.8046], ["O", "1a", 0, 0, 0], ["O", "2i", 0.0243, 0.5712, 0.7124], ["O", "2i", 0.0221, 0.7498, 0.2996], ["O", "2i", 0.0568, 0.0493, 0.3626], ["O", "2i", 0.0711, 0.6412, 0.0869], ["O", "2i", 0.1751, 0.7657, 0.8605], ["O", "2i", 0.2275, 0.7066, 0.5082], ["O", "2i", 0.293, 0.2455, 0.829], ["O", "2i", 0.3734, 0.8975, 0.6484], ["O", "2i", 0.3792, 0.7735, 0.0578], ["O", "2i", 0.3711, 0.821, 0.2881], ["O", "2i", 0.4567, 0.5191, 0.7451]], "relaxed_in": "r²SCAN", "starting_structure": "a measured one from the Crystallography Open Database"}, "values": {"bulk_modulus_GPa": 46.4, "shear_modulus_GPa": 36.9, "young_modulus_GPa": 87.5, "poisson_ratio": 0.19, "elastically_stable": true, "elastic_constants_GPa": {"C11": 129, "C12": 15.9, "C13": 48.7, "C22": 80.4, "C23": -9.6, "C33": 133, "C44": 32.5, "C55": 41.9, "C66": 32.4, "C14": 11.9, "C15": 11.3, "C16": -0.6, "C24": -12.8, "C25": 0.5, "C26": -5.6, "C34": 5.0, "C35": 1.0, "C36": 11.2, "C45": -8.4, "C46": -1.0, "C56": 0.5}, "density_g_per_cm3": 3.4, "hydrostatic_bulk_modulus_GPa": 42.5, "bulk_modulus_bounds_GPa": [42.5, 50.2], "shear_modulus_bounds_GPa": [33.3, 40.5], "universal_anisotropy_index": 1.3, "bulk_over_shear_modulus": 1.26, "young_moduli_along_x_y_z_GPa": [95.4, 68.5, 107], "linear_compressibilities_along_x_y_z_per_TPa": [3.22, 13.1, 7.22], "longitudinal_sound_speed_km_per_s": 5.3, "transverse_sound_speed_km_per_s": 3.3, "mean_sound_speed_km_per_s": 3.63, "debye_temperature_K": 440, "minimum_lattice_thermal_conductivity_W_per_m_K": 1.1}, "ground_state": {"method": "r²SCAN", "program": "dft", "energy_above_hull_meV_per_atom": 0, "magnetic_order": "none"}, "run_times": {"this_property": ["r²SCAN relaxation in a fixed cell for the elastic constants, 13 runs (37 atoms, 40 k-points): from 18 s (1 step) to 57 s (9 steps) on 16 vCPUs (AMD EPYC), summing to 9.2 min."]}}